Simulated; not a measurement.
{"formula": "Ac2SnS5", "space_group": "Pbam", "property": "electric field gradients and quadrupole couplings", "method": {"name": "r²SCAN", "program": "dft", "known_error": "In our tests on 74 crystals, 83 quadrupole couplings of various elements lay typically 10% from the measured ones, and within 25% four times in five, though small ones can be far off."}, "notes": ["The gradients are for atoms at rest. Vzz is the tensor's principal value of largest size. A coupling is the size of eQVzz/h, for the isotope's tabulated quadrupole moment Q (Stone, IAEA, INDC(NDS)-0833, 2021). A site's number counts its element's sites in the structure's order.", "Spin–orbit coupling is left out, which can move the gradients at and beside Sn. In our tests it moved some heavy elements' by next to nothing, and Bi's in Bi₂Se₃ by over half.", "We haven't compared a gradient at Ac with measurement, so the known error doesn't cover it."], "caution": "The crystal's structure or ground state is in some doubt; see the notes after the results.", "structure": {"cell": {"a": 8.215, "b": 11.582, "c": 4.122}, "sites": [["Ac", "4g", 0.0831, 0.3307, 0], ["Sn", "2b", 0, 0, 0.5], ["S", "2d", 0, 0.5, 0.5], ["S", "4g", 0.1849, 0.0644, 0], ["S", "4h", 0.1343, 0.8005, 0.5]], "relaxed_in": "r²SCAN", "starting_structure": "a calculated one from the Alexandria database"}, "values": {"sites": {"Ac": {"Vzz_1e21_V_per_m2": 12.7, "asymmetry": 0.0}, "Sn": {"Vzz_1e21_V_per_m2": 4.99, "asymmetry": 0.8}, "S1": {"Vzz_1e21_V_per_m2": -2.7, "asymmetry": 0.54, "Vzz_axis": "at 86° to its shortest bond (to Ac)", "isotope": "33S", "quadrupole_coupling_size_MHz": 4.52, "highest_NQR_line_MHz": 2.37}, "S2": {"Vzz_1e21_V_per_m2": 9.55, "asymmetry": 0.8, "Vzz_axis": "along c", "isotope": "33S", "quadrupole_coupling_size_MHz": 16.0, "highest_NQR_line_MHz": 8.82}, "S3": {"Vzz_1e21_V_per_m2": 7.38, "asymmetry": 0.16, "Vzz_axis": "towards a neighbouring Sn", "isotope": "33S", "quadrupole_coupling_size_MHz": 12.4, "highest_NQR_line_MHz": 6.21}}}, "ground_state": {"method": "r²SCAN", "program": "dft", "energy_above_hull_meV_per_atom": 0, "magnetic_order": "none"}, "notes_on_the_results": {"notes": ["By Löwdin's projections, S1's p orbital along the axis of Vzz holds 1.60 electrons, and the two across it 1.50 each on average; S2's p orbital along the axis of Vzz holds 1.39 electrons, and the two across it 1.60 each on average; S3's p orbital along the axis of Vzz holds 1.42 electrons, and the two across it 1.60 each on average. These counts move charge from anions to cations, so they compare only between sites with like neighbours, and to about 0.03 electron. In our tests such counts followed large changes of a gradient, but not always those of about 10%.", "The remaining notes are on the crystal's structure and ground state.", "In r²SCAN, a gap as narrow as this crystal's is often half the real one, or less."]}, "run_times": {"this_property": ["r²SCAN single point with electric field gradients (16 atoms, 120 k-points): 41 s on 4 vCPUs (Intel Xeon).", "r²SCAN single point (16 atoms, 120 k-points): 73 s on 4 vCPUs (Intel Xeon).", "Together these used 7.6 vCPU-minutes."]}}